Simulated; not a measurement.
{"property": "core-level binding energies and their shifts (XPS)", "surface": "bare NiAl(110)", "species": "HfCp(NMe2)3 ((cyclopentadienyl)tris(dimethylamido)hafnium), adsorbed whole. Its Hf is bonded to 1 Ni of the surface; 2 of its N are each bonded to 1 Al of the surface.", "series": ["Core levels after adsorption of compounds of Hf on bare NiAl(110), changing the ligands", "Core levels after adsorption of HfCp(NMe2)3 on bare silicides and aluminides, changing the compound"], "slab": "The slab was cut from the bulk crystal, with 4 atomic layers. The lowest 2 are held at the bulk's places. Here its cell has 32 Ni, 32 Al, Hf, 11 C, 23 H and 3 N in all, on 0.92 nm², which makes 1.08 of the added species per nm².", "definition": "A binding energy is the energy that takes one electron out of that atom's core shell, with the other electrons relaxed and the nuclei held, as in the main line of an X-ray photoelectron spectrum (XPS). It counts from the Fermi level. For a shift from a gas, the clean face's work function is added. A shift is this line less the other, so that a positive one is a higher binding energy. Its initial-state part is the change in the depth of the shell's Kohn–Sham level without a hole, and its final-state part is the rest, which is negative where the hole is better screened. Satellites, multiplets and vibrations are left out.", "method": "Plane-wave PAW DFT in VASP 6.6.1, in r²SCAN, RPBE and PBEsol, all on that one structure, with a cutoff of 450 eV, real-space projectors, Gaussian smearing of 0.15 eV, a Γ-centred 3×3 mesh, and the Coulomb kernel cut off across the vacuum. The PAW files are Ni, Al_GW, Hf_sv_GW, C, H and N_GW. Each energy is the difference of two self-consistent total energies, with and without the hole (ΔSCF). The hole is spherical and has no spin, and the rest of the core is frozen. The runs have no spin. The electron goes to the Fermi level. Our own classical correction, for a charge and its mirror image with the calculated dipole, takes out the repulsion of the hole's periodic images. Charges are Bader's, from critic2, and count the hole's own. They're only a rough guide to a shift, since a hole makes its atom's basin swell, and the border between two atoms of one element moves easily. So a species' gain of Bader electrons overstates what the hole draws from the slab, most of all where its atom is bonded to the surface. A bond here is a distance within about 0.4 Å of the sum of two covalent radii.", "scale": "The calculation gives only differences, so each functional is made to match one measured line of each element, which no shift depends on: Hf 4f7/2 at 14.2 eV from the Fermi level in hafnium (as given by the X-Ray Data Booklet); N 1s at 405.52 eV in NH3 gas (as given by Jana and Herbert, 2023); C 1s at 290.84 eV in CH4 gas (as given by Wang and Chong, 2025); Ni 2p3/2 at 852.8 eV from the Fermi level in NiAl (as given by Hsu et al., 1988); Al 2p3/2 at 72.7 eV from the Fermi level in aluminium (as given by Preobrajenski et al., 2021).", "known_errors": "Our lab check was on faces of metals, clean and with atoms or small molecules. r²SCAN missed 19 measured shifts of the substrate's own top atoms by 0.07 eV on average, or 20% of their mean size (RPBE by 0.06 eV and PBEsol by 0.06 eV), and by 0.1 at most, and had the right sign in 15 of the 15 of 0.2 eV or more. It missed 34 binding energies by 0.20 eV on average, or 0.05% (RPBE by 0.26 eV and PBEsol by 0.27 eV), and by 0.7 at most. In a change of those from one species or surface to another it missed by 0.29 eV, or 23% of the changes' mean size. That met our own marks. It had no case like this one, with such a species on this sort of substrate, so these values' errors may be larger. A transition metal's own line in a compound is less sure: r²SCAN missed 6 measured shifts of Ti, Cr, Fe and Co between gases by 0.45 eV on average, or 18% (HSE06 by 0.30 eV). The scale of Hf and Al is set in a metallic crystal, and carries over to other materials less well. On such scales r²SCAN's binding energies of gases were off from measurements by -0.1 to +0.1 eV for Sn, -1.2 to -0.3 eV for Ti, -1.1 to -0.3 eV for Cr, +0.3 to +0.4 eV for Fe and +0.2 to +0.9 eV for Co (at most 0.3%), and no other element was tested. A distance between such a line and another element's has that error too, and shifts between like compounds should be surer. On the molecules by which we chose the PAW files, r²SCAN's shifts differed on average from those of all-electron PySCF, whose whole core relaxes, by 0.04 eV for Hf (2%; 3 molecules; 0.25 eV in the final-state part alone), 0.04 eV for N (1%; 8 molecules; 0.02 eV in the final-state part alone), 0.05 eV for C (1%; 10 molecules; 0.03 eV in the final-state part alone), 0.08 eV for Ni (8%; 3 molecules; 0.23 eV in the final-state part alone) and 0.15 eV for Al (6%; 6 molecules; 0.09 eV in the final-state part alone). In tests on Al, Cu or Ru, a line moved by 0.02 eV on average and 0.07 at most with the holes twice as far apart, at the same coverage (6 holes, in PBEsol); by 0.01 eV on average and 0.02 at most with a finer k-mesh (6 holes, in PBEsol); by 0.04 eV on average and 0.14 at most with a cutoff of 600 eV and exact projectors (6 holes, in r²SCAN). At the top of a tall species the holes' distance moved one by 0.11 eV. No thicker slab of a metal was tested. No shift of a surface species from a free molecule was checked against measurements, and such a one also has the error of the face's vacuum level. The lines are for this coverage, and include the field of the species in the other cells. In three PBEsol tests outside metals, a quarter of the coverage moved a line by 0.14 to 0.37 eV, or 14 to 27% of the species' change to the vacuum level. A line also depends on its structure: bonds 0.02 Å shorter moved one molecule's Hf 4f by 0.22 eV.", "substrate": {"about": "Its own lines are of a hole in a supercell of 128 atoms of the bulk crystal, at the slab's calculated lattice. The scales' crystals have lattices of their own, so even a pure metal's line can differ a little from the one that sets its scale.", "binding_energy_eV": {"Ni 2p3/2": {"r²SCAN": 852.87, "RPBE": 852.87, "PBEsol": 852.87}, "Al 2p3/2": {"r²SCAN": 72.42, "RPBE": 72.48, "PBEsol": 72.46}}, "clean_face's_work_function_eV": {"r²SCAN": 4.83, "RPBE": 4.62, "PBEsol": 4.81}, "work_function_with_the_species_in_r²SCAN_eV": 3.29}, "lines": [{"line": "Hf 4f7/2", "atom": "Hf1", "which_is": "Hf in HfCp(NMe2)3, bonded to 3 N and 5 C, and to Ni of the surface", "atoms_like_it_with_itself": 1, "bond_lengths_ang": {"N": [2.07, 2.38, 2.4], "C": [2.47, 2.51, 2.54, 2.6, 2.61], "surface Ni": [3.03]}, "height_over_the_clean_face's_outermost_heavy_atom_ang": 2.9, "binding_energy_eV": {"r²SCAN": 16.18, "RPBE": 16.03, "PBEsol": 15.91}, "shifts": [{"from": "free HfCp(NMe2)3's Hf bonded to 3 N and 5 C", "eV": {"r²SCAN": 0.56, "RPBE": 0.41, "PBEsol": 0.55}, "initial-state_part_in_r²SCAN_eV": 2.76, "final-state_part_in_r²SCAN_eV": -2.2}], "in_r²SCAN": {"bader_charge_without_and_with_the_hole_e": [2.19, 1.87], "species'_gain_of_bader_electrons_with_the_hole": 0.98, "correction_for_the_hole's_images_already_included_eV": -0.02}}, {"line": "N 1s", "atom": "N2", "which_is": "N in HfCp(NMe2)3, bonded to 2 C and Hf, and to Al of the surface", "atoms_like_it_with_itself": 2, "bond_lengths_ang": {"C": [1.47, 1.48], "Hf": [2.4], "surface Al": [2.0]}, "height_over_the_clean_face's_outermost_heavy_atom_ang": 2.4, "binding_energy_eV": {"r²SCAN": 398.31, "RPBE": 398.33, "PBEsol": 398.48}, "shifts": [{"from": "free HfCp(NMe2)3's N bonded to 2 C and Hf (the mean of 3 such atoms, at 402.88 eV in r²SCAN, which lie from 402.71 to 402.98)", "eV": {"r²SCAN": 0.26, "PBEsol": 0.21}, "initial-state_part_in_r²SCAN_eV": 2.17, "final-state_part_in_r²SCAN_eV": -1.91}], "in_r²SCAN": {"bader_charge_without_and_with_the_hole_e": [-1.44, -1.29], "species'_gain_of_bader_electrons_with_the_hole": 0.49, "correction_for_the_hole's_images_already_included_eV": -0.03}}, {"line": "C 1s", "atom": "C3", "which_is": "C in HfCp(NMe2)3, bonded to 3 H and N", "atoms_like_it_with_itself": 6, "bond_lengths_ang": {"H": [1.09, 1.1, 1.1], "N": [1.47]}, "height_over_the_clean_face's_outermost_heavy_atom_ang": 2.9, "binding_energy_eV": {"r²SCAN": 285.32, "RPBE": 285.31, "PBEsol": 285.29}, "shifts": [{"from": "free HfCp(NMe2)3's C bonded to 3 H and N", "eV": {"r²SCAN": -0.6, "RPBE": -0.74, "PBEsol": -0.63}, "initial-state_part_in_r²SCAN_eV": 1.36, "final-state_part_in_r²SCAN_eV": -1.96}], "in_r²SCAN": {"bader_charge_without_and_with_the_hole_e": [0.32, -0.81], "species'_gain_of_bader_electrons_with_the_hole": 0.5, "range_of_the_like_atoms'_initial-state_shifts_from_this_one_eV": [-0.02, 0.24], "correction_for_the_hole's_images_already_included_eV": -0.04}}, {"line": "N 1s", "atom": "N4", "which_is": "N in HfCp(NMe2)3, bonded to 2 C and Hf", "atoms_like_it_with_itself": 1, "bond_lengths_ang": {"C": [1.45, 1.46], "Hf": [2.07]}, "height_over_the_clean_face's_outermost_heavy_atom_ang": 4.1, "doubt": "With a hole in every cell the work function is under 2 eV, so the species probably draws too many electrons. In one such test, putting the holes twice as far apart cut those by 30%, and the line by 0.11 eV. The hole draws much of an electron from the slab, although it lies over 4 Å above the surface. That state may be weak in a spectrum, whose main line would then lie higher.", "binding_energy_eV": {"r²SCAN": 398.18, "RPBE": 398.22, "PBEsol": 398.37}, "shifts": [{"from": "free HfCp(NMe2)3's N bonded to 2 C and Hf (the mean of 3 such atoms, at 402.88 eV in r²SCAN, which lie from 402.71 to 402.98)", "eV": {"RPBE": 0.01, "PBEsol": 0.1}, "initial-state_part_in_r²SCAN_eV": 1.86, "final-state_part_in_r²SCAN_eV": -1.73}], "in_r²SCAN": {"bader_charge_without_and_with_the_hole_e": [-1.22, -1.17], "species'_gain_of_bader_electrons_with_the_hole": 0.66, "correction_for_the_hole's_images_already_included_eV": -0.11}}, {"line": "C 1s", "atom": "C5", "which_is": "C in HfCp(NMe2)3, bonded to H, 2 C and Hf", "atoms_like_it_with_itself": 5, "bond_lengths_ang": {"H": [1.07], "C": [1.41, 1.41], "Hf": [2.6]}, "height_over_the_clean_face's_outermost_heavy_atom_ang": 4.0, "doubt": "With a hole in every cell the work function is under 2 eV, so the species probably draws too many electrons. In one such test, putting the holes twice as far apart cut those by 30%, and the line by 0.11 eV. The hole draws much of an electron from the slab, although it lies over 4 Å above the surface. That state may be weak in a spectrum, whose main line would then lie higher.", "binding_energy_eV": {"r²SCAN": 285.04, "RPBE": 285.0, "PBEsol": 285.07}, "shifts": [{"from": "free HfCp(NMe2)3's C bonded to H, 2 C and Hf", "eV": {"r²SCAN": -0.07, "RPBE": -0.22, "PBEsol": -0.1}, "initial-state_part_in_r²SCAN_eV": 1.5, "final-state_part_in_r²SCAN_eV": -1.57}], "in_r²SCAN": {"bader_charge_without_and_with_the_hole_e": [-0.24, -1.3], "species'_gain_of_bader_electrons_with_the_hole": 0.68, "range_of_the_like_atoms'_initial-state_shifts_from_this_one_eV": [-0.08, 0.12], "correction_for_the_hole's_images_already_included_eV": -0.06}}, {"line": "Ni 2p3/2", "atom": "Ni6", "which_is": "surface Ni bonded to 6 Al and 4 Ni, and to Hf of the species", "atoms_like_it_with_itself": 1, "bond_lengths_ang": {"Al": [2.41, 2.48, 2.5, 2.5, 2.51, 2.51], "Ni": [2.71, 2.84, 2.84, 2.96], "species Hf": [3.03]}, "height_over_the_clean_face's_outermost_heavy_atom_ang": -0.1, "binding_energy_eV": {"r²SCAN": 852.77, "RPBE": 852.75, "PBEsol": 852.73}, "shifts": [{"from": "the substrate's own line", "eV": {"r²SCAN": -0.1, "PBEsol": -0.15}, "initial-state_part_in_r²SCAN_eV": -0.08, "final-state_part_in_r²SCAN_eV": -0.02}], "in_r²SCAN": {"bader_charge_without_and_with_the_hole_e": [-1.85, -1.08], "correction_for_the_hole's_images_already_included_eV": 0.0}}, {"line": "Al 2p3/2", "atom": "Al7", "which_is": "surface Al bonded to 6 Ni and 2 Al, and to N of the species", "atoms_like_it_with_itself": 2, "bond_lengths_ang": {"Ni": [2.5, 2.52, 2.54, 2.54, 2.8, 2.81], "Al": [2.89, 2.9], "species N": [2.0]}, "height_over_the_clean_face's_outermost_heavy_atom_ang": 0.4, "binding_energy_eV": {"r²SCAN": 72.62, "RPBE": 72.69, "PBEsol": 72.66}, "shifts": [{"from": "the substrate's own line", "eV": {"r²SCAN": 0.2, "RPBE": 0.21, "PBEsol": 0.2}, "initial-state_part_in_r²SCAN_eV": 0.24, "final-state_part_in_r²SCAN_eV": -0.04}], "in_r²SCAN": {"bader_charge_without_and_with_the_hole_e": [1.8, 0.44], "correction_for_the_hole's_images_already_included_eV": 0.0}}], "agreement_of_the_functionals": {"shifts_whose_sign_they_agree_on": 5, "shifts_whose_sign_they_disagree_on": 0, "other_shifts_within_0.1_eV_of_zero_in_one_or_more": 2, "their_mean_span": "0.11 eV, or 39% of the shifts' mean size"}, "clean_face's_top_atoms'_binding_energies_in_r²SCAN_eV": ["Al bonded to 6 Ni and 4 Al, 0.0 Å deep: 72.25", "Ni bonded to 6 Al and 4 Ni, 0.2 Å deep: 852.50", "Al bonded to 8 Ni and 6 Al, 2.1 Å deep: 72.27", "Ni bonded to 8 Al and 6 Ni, 2.1 Å deep: 852.83"], "structure": {"about": "In Å, with z along the outward normal. The atoms with lines are numbered, and the rest of the species and the slab's nearest atoms follow.", "cell_ang": [[11.43, 0.0, 0.0], [-5.715, 8.082, 0.0], [0.0, 0.0, 23.0]], "atoms": ["Hf1 0.00 0.00 0.00", "N2 -0.52 2.28 -0.50", "C3 -1.81 -2.72 0.06", "N4 -1.61 0.05 1.29", "C5 2.02 -1.15 1.16", "Ni6 0.78 -0.01 -2.93", "Al7 -0.56 2.05 -2.48", "C 2.59 -0.14 0.36", "C 2.13 1.10 0.84", "C 1.27 0.86 1.94", "C 1.20 -0.54 2.14", "H 3.26 -0.28 -0.47", "H 2.42 2.06 0.45", "H 0.76 1.62 2.52", "H 0.64 -1.07 2.89", "H 2.22 -2.20 1.08", "C -1.83 2.70 0.04", "C 0.39 3.36 -0.06", "H -1.83 2.67 1.14", "H -2.06 3.73 -0.29", "H -2.63 2.07 -0.32", "H 1.36 3.30 -0.55", "H -0.04 4.33 -0.32", "H 0.53 3.33 1.03", "C -1.75 0.18 2.73", "C -2.97 -0.02 0.76", "H -0.81 0.34 3.24", "H -2.40 1.04 2.97", "H -2.23 -0.71 3.17", "H -3.55 0.86 1.05", "H -2.98 -0.08 -0.34", "H -3.50 -0.90 1.15", "C 0.41 -3.33 -0.05", "N -0.52 -2.27 -0.48", "H 0.06 -4.30 -0.41", "H 1.41 -3.18 -0.46", "H 0.46 -3.38 1.05", "H -2.64 -2.13 -0.32", "H -1.82 -2.66 1.16", "H -2.00 -3.76 -0.24", "Al -0.56 -2.06 -2.47", "Al -0.57 -0.01 -4.93", "Al 2.25 -0.01 -4.92", "Al 2.29 -2.01 -2.91", "Al 2.29 1.99 -2.91", "Ni -1.93 0.00 -2.99", "Ni -2.03 4.04 -3.09", "Ni 0.89 4.04 -3.09", "Ni 3.74 -0.01 -3.05", "Al -3.43 2.00 -2.92", "Al -3.43 -2.01 -2.92", "Ni 0.82 2.01 -4.92", "Ni -1.96 2.01 -4.93", "Ni -4.84 4.03 -3.09", "Ni 0.81 -2.02 -4.92", "Ni 3.70 4.03 -3.08", "Al 5.14 2.02 -2.88", "Al 5.14 -2.03 -2.88", "Al -0.57 4.05 -4.95", "Ni -4.87 -0.01 -3.04"]}, "run_times": ["the ground state of a slab in VASP, in PBEsol and then RPBE and then r²SCAN (102 atoms): 2,055 s on 16 vCPUs (Intel Xeon).", "a core hole of a slab in VASP, in PBEsol and then RPBE and then r²SCAN, 7 runs (102 atoms): 1,447 to 2,452 s each on 16 vCPUs (AMD EPYC, Intel Xeon)."]}